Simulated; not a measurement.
{"formula": "LiCo5Al6", "space_group": "Cmmm", "property": "magnetic ground state among collinear orders", "method": {"name": "r²SCAN", "program": "dft", "known_error": "On metals of V to Ni other than oxides and halides in our tests, it told rightly whether a magnet has a net moment or is an antiferromagnet in 82 of 96, made strong magnets' net moments 14% too large on average, and gave moments to 13 of 22 that have no magnetic order. Its competing phases and elements may have used any of our builds. Put on one zero, their energies agreed within 0.13 meV per atom in nine of ten, but about one magnetic run in fifty ended in another state."}, "notes": ["The moments are spins alone, and a site's is that within a sphere whose radius is about 0.4 of its atom's shortest bond.", "A label such as Co1 counts that element's sites, in the structure's order.", "The polarisation is averaged over about 0.1 eV.", "Moments that are too large can reverse the polarisation's sign, as they do in iron.", "r²SCAN puts the magnetic metals Cr, Fe and Co too low in energy beside many of their compounds, so one that has been made can seem unstable, most of all where that element is among its competing phases.", "In our tests r²SCAN made most magnetic metals' net moments too large, a few by over half. A weak moment can be several times too large, and even a large one may not be real."], "caution": "Some of these results are doubtful; see the notes after them.", "values": {"magnetic_order": "ferrimagnetic", "kind_of_order_is_decided_in_this_method": false, "net_moment_μB_per_formula_unit": 0.74, "magnetisation_T": 0.062, "site_moments_μB": {"Co1": 0.68, "Co2": -0.45, "Co3": 0.59}, "spin_polarisation_at_fermi_level_percent": 22, "list_of_orders": [{"order": "the ground state's order (spins opposed in all of the Co2–Co3 pairs at 2.80 Å, none of the Co1–Co3 pairs at 2.87 Å, none of the Co2–Co2 pairs at 2.89 Å and none of the Co1–Co1 pairs at 5.61 Å)", "energy_meV_per_magnetic_atom": 0}, {"order": "spins opposed in all of the Co2–Co3 pairs at 2.80 Å, half of the Co1–Co3 pairs at 2.87 Å, half of the Co2–Co2 pairs at 2.89 Å and none of the Co1–Co1 pairs at 5.61 Å", "energy_meV_per_magnetic_atom": 7.8}, {"order": "spins opposed in none of the Co1–Co3 pairs at 2.87 Å and all of the Co1–Co1 pairs at 5.61 Å (0.6 μB on only 3/5 of the Co)", "energy_meV_per_magnetic_atom": 8.9}]}, "structure": {"cell": {"a": 4.074, "b": 12.243, "c": 5.608}, "sites": [["Li", "2a", 0, 0, 0], ["Co", "2d", 0, 0, 0.5], ["Co", "4i", 0, 0.3336, 0], ["Co", "4j", 0, 0.3351, 0.5], ["Al", "4l", 0, 0.5, 0.2544], ["Al", "8n", 0, 0.1699, 0.2535]], "relaxed_in": "r²SCAN", "starting_structure": "a calculated one from the Alexandria database"}, "ground_state": {"method": "r²SCAN", "program": "dft", "energy_above_hull_meV_per_atom": 35}, "notes_on_the_results": {"notes": ["By their coarse meshes of k-points, the list's energies can be several meV off.", "The magnetic order is undecided, since the lowest states are too close to rank with confidence. One of them has opposed spins and no net moment, and the values are for another. Spins are opposed in all of the Co2–Co3 pairs at 2.80 Å and in none of the Co1–Co3 pairs at 2.87 Å.", "This is the lowest state found from 31 collinear starts. The list's distances and energies, per Co, are from rougher runs with fewer k-points, on the structure relaxed from parallel spins. Some spins of a parallel start turned over by themselves, so there is no relaxed parallel state to compare with. The list leaves out further states, from +9.4 up."]}}